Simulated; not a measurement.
{"formula": "Ba3Ag4Au4", "space_group": "Immm", "property": "plasma frequency and Fermi velocity", "method": {"name": "r²SCAN", "program": "The DFT code and BoltzTraP2 26.3.1", "known_error": "In our tests on 28 metals, its plasma frequencies missed the measured ones by 13% in the median and were mostly too high, most of all in the magnets Fe and FeSn, at 1.7 and 2.6 times the measured."}, "notes": ["BoltzTraP2 interpolated the bands from 354 irreducible k-points. The sums over the Fermi surface are at 300 K, without spin–orbit coupling. The plasma frequency is Drude's, unscreened. All electrons are taken to have one mean free path λ, which isn't calculated. Correlations that make electrons heavier are left out."], "values": {"plasma_frequency_eV": 3.52, "rms_fermi_velocity_1e5_m_per_s": 6.49, "resistivity_times_mean_free_path_1e-16_ohm_m2": 27.3, "lowest_plasma_frequency_eV": 2.7, "highest_plasma_frequency_eV": 3.96, "resistivity_times_mean_free_path_along_best_axis_1e-16_ohm_m2": 21.8, "resistivity_times_mean_free_path_along_worst_axis_1e-16_ohm_m2": 43.6}, "structure": {"cell": {"a": 4.365, "b": 4.648, "c": 29.227}, "sites": [["Ba", "2a", 0, 0, 0], ["Ba", "4j", 0.5, 0, 0.3512], ["Ag", "4i", 0, 0, 0.2523], ["Ag", "4j", 0.5, 0, 0.0984], ["Au", "4i", 0, 0, 0.452], ["Au", "4j", 0.5, 0, 0.192]], "relaxed_in": "r²SCAN", "starting_structure": "a calculated one from the Alexandria database"}, "ground_state": {"method": "r²SCAN", "program": "dft", "energy_above_hull_meV_per_atom": 35, "magnetic_order": "none"}, "notes_on_the_results": {"notes": ["The plasma frequency is 3.96 eV along c, 3.76 along b and 2.70 along a, with a root mean square of 3.52. On their own k-mesh, these sums have 0.30 states per eV and atom at the Fermi level.", "The resistivity times λ is 21.8 × 10⁻¹⁶ Ω m² along c, 24.4 along b and 43.6 along a, with a harmonic mean of 27.3."]}, "run_times": {"this_property": ["r²SCAN single point with band energies, 5 runs (11 atoms, 144 k-points): from 11 s (bands at 57 k-points) to 44 s (bands at 320 k-points) on 16 vCPUs (AMD EPYC), summing to 2.3 min.", "BoltzTraP2, band interpolation and Boltzmann transport, 3 runs (11 atoms): from 5 s (5 bands, 57 irreducible k-points) to 5 s (6 bands, 354 irreducible k-points) on 4 vCPUs (AMD EPYC), summing to 15 s.", "Together these used 38 vCPU-minutes."]}}